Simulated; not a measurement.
{"formula": "Y4CoGe8", "space_group": "Pmm2", "property": "orbital make-up of the electronic states", "method": {"name": "r²SCAN, with Löwdin's projections of the states", "program": "our DFT code", "known_error": "In our tests on 61 crystals, our DFT code and VASP agreed within 0.05 eV on a centre and 1 point on a share nine times in ten, but another choice of orbitals often changes a share by 10 to 60% of itself, and typically moves a centre by 0.1 eV, or by 0.3 for an early metal's d and 0.7 for a metal's p."}, "notes": ["Our DFT code projects the states on free atoms' orbitals, made orthogonal by Löwdin's method, and our own script averages over energy, so counts and shares are approximate.", "A shell's centre is the mean energy of the middle 80% of its filled states, over all its element's atoms, and its marks are the means around their 10% and 90% points. Its count includes its share of the bonds, so a formally empty shell has one too.", "Energies are from the Fermi level, and states are counted down to −12 eV, or −17 for Y 4d, Ge 4s and Ge 4p. A shell may have gaps between its marks, so its centre is a mean and needn't be a level. Weight in a distant band can pull a mark far out, and the centre too.", "Densities of states are of both spins, and are converged to about 5%, except beside narrow peaks and in dips. Those at the Fermi level are averaged over about 0.1 eV, so beside a steep edge they take in its tail.", "The rest of the states lies in shells that aren't named, such as most elements' outer s, or in no orbital, as between the atoms. Most metals' empty p shells aren't projected on, so their neighbours' counts and shares take in part of that weight.", "The d shell of Y is wide enough to take in part of the neighbours' states, so its weight in the filled states and at the Fermi level can be too high.", "The remaining notes are on the crystal's structure and ground state.", "r²SCAN puts the magnetic metals Cr, Fe and Co too low in energy beside many of their compounds, so one that has been made can seem unstable, most of all where that element is among its competing phases."], "caution": "The crystal's structure or ground state is in some doubt; see the notes after the results.", "values": {"filled_shells": {"Y 4d": {"electrons_per_atom": 2.2, "centre_eV": -2.47, "lower_mark_eV": -8.2, "upper_mark_eV": -0.4}, "Co 3d": {"electrons_per_atom": 8.0, "centre_eV": -1.85, "lower_mark_eV": -3.7, "upper_mark_eV": -0.5}, "Ge 4s": {"electrons_per_atom": 1.4, "centre_eV": -8.39, "lower_mark_eV": -10.9, "upper_mark_eV": -4.1}, "Ge 4p": {"electrons_per_atom": 2.8, "centre_eV": -2.75, "lower_mark_eV": -7.1, "upper_mark_eV": -0.7}}, "states_at_the_fermi_level_per_eV_per_atom": 0.37, "mean_states_per_eV_per_atom_in_ranges_from_the_fermi_level": {"−1.5 to 0 eV": 0.68, "−0.3 to 0 eV": 0.47, "0 to 0.3 eV": 0.34, "0 to 1.5 eV": 0.3}, "shares_at_the_fermi_level_percent": {"Ge 4p": 41, "Y 4d": 34, "Co 3d": 19, "Ge 4s": 3, "the rest": 3}, "states_at_the_fermi_level_per_eV_per_atom_of_its_element": {"Y 4d": 0.4, "Co 3d": 0.92, "Ge 4s": 0.019, "Ge 4p": 0.24}}, "structure": {"cell": {"a": 3.967, "b": 4.08, "c": 16.257}, "sites": [["Y", "1a", 0, 0, 0], ["Y", "1b", 0, 0.5, 0.5001], ["Y", "1c", 0.5, 0, 0.2109], ["Y", "1d", 0.5, 0.5, 0.7126], ["Co", "1a", 0, 0, 0.7951], ["Ge", "1a", 0, 0, 0.3595], ["Ge", "1a", 0, 0, 0.6539], ["Ge", "1b", 0, 0.5, 0.1553], ["Ge", "1b", 0, 0.5, 0.8643], ["Ge", "1c", 0.5, 0, 0.5561], ["Ge", "1c", 0.5, 0, 0.8632], ["Ge", "1d", 0.5, 0.5, 0.0559], ["Ge", "1d", 0.5, 0.5, 0.3522]], "relaxed_in": "r²SCAN", "starting_structure": "a calculated one from the Alexandria database"}, "ground_state": {"method": "r²SCAN", "program": "our DFT code", "energy_above_hull_meV_per_atom": 33, "magnetic_order": "antiferromagnetic", "kind_of_order_is_decided_in_this_method": false}, "notes_on_the_results": {"notes": ["Within 1.5 eV of the Fermi level the density of states, per eV and atom and averaged over about 0.1 eV, is highest (0.82) at −0.95 eV. Within 1.5 eV of the Fermi level it is lowest (0.22) at +1.10 eV.", "The remaining notes are on the crystal's structure and ground state.", "The magnetic order is undecided, since the lowest states are too close to rank with confidence. Only some starts reach its moments, and DFT often gives such a metal moments that the real one lacks, so this one's may not be real."]}, "run_times": {"this_property": ["Our DFT code, r²SCAN single point with density of states (26 atoms, 225 k-points, 1,296-point k-mesh for the density of states, spin-polarised): 8.5 min on 16 vCPUs (AMD EPYC)."]}}